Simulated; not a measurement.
{"formula": "CsNaTiSe3", "space_group": "Cmcm", "property": "refractive index and optical absorption", "method": {"name": "r²SCAN+rVV10 by independent particles, moved to HSE06's gap, without excitons, local fields, phonons or spin–orbit coupling", "program": "dft", "known_error": "In our tests on 54 crystals with direct gaps over 1.2 eV, it missed the refractive index measured below the gap by 3% on average, while Abbe numbers were about a quarter too high, and absorption near the edge was often only half the measured."}, "notes": ["The onsets share the error of HSE06's gap. In our tests on 150 semiconductors to which it gave 1 to 4 eV, HSE06 missed the measured gap by 0.3 eV on average, and was up to about 1 eV too narrow in ionic ones.", "Coordinates of k are in the reciprocal axes of the conventional cell.", "The remaining notes are on the crystal's structure and ground state.", "The gap in r²SCAN+rVV10 is typically 20 to 30% too narrow, by our tests."], "structure": {"cell": {"a": 7.494, "b": 13.447, "c": 7.095}, "sites": [["Cs", "4c", 0, 0.2551, 0.25], ["Na", "4c", 0, 0.569, 0.25], ["Ti", "4c", 0, 0.9481, 0.25], ["Se", "4c", 0, 0.7763, 0.25], ["Se", "8e", 0.2245, 0, 0]], "relaxed_in": "r²SCAN+rVV10", "starting_structure": "a calculated one, made by putting other elements into a structure from the Materials Project or the Crystallography Open Database and relaxing it with the learned potential PET-OMat"}, "values": {"refractive_index_at_long_wavelengths": 2.39, "electronic_permittivity": 5.72, "refractive_index_at_589_nm": 2.89, "refractive_index_at_589_nm_by_polarisation": {"along a": 2.62, "along b": 2.6, "along c": 3.39}, "birefringence_at_long_wavelengths": 0.27, "birefringence_at_589_nm": 0.791, "abbe_number": null, "onset_of_direct_absorption_at_1_per_μm_eV": 2.17, "onset_above_band_gap_eV": 0.32, "onset_of_direct_absorption_at_10_per_μm_eV": 2.3, "direct_absorption_at_589_nm_per_μm": 0.29, "efficiency_of_an_ideal_solar_cell_0.5_μm_thick_by_direct_absorption_percent": 16.5}, "ground_state": {"method": "r²SCAN+rVV10", "program": "dft", "energy_above_hull_meV_per_atom": 11, "magnetic_order": "none"}, "notes_on_the_results": {"notes": ["Every transition is moved up by 0.66 eV, which makes the least direct gap 1.94 eV, as in HSE06. The band gap in HSE06 is 1.84 eV, and without phonons nothing is absorbed between the two.", "The transition across r²SCAN+rVV10's least direct gap, at the zone-boundary point k = (0, 1, 0), is forbidden or nearly so: its Kane energy 2|p|²/m is under 0.01 eV. The first transition at that point whose mean Kane energy is 1 eV or more lies 0.37 eV higher.", "Some polarisation reaches 1 per μm at 2.13 eV, and at 2.67 eV all of them do, a spread of 0.54 eV. By axis, it is first reached at 2.24 eV along a, 2.67 eV along b and 2.13 eV along c.", "Up to 9 eV, the mean ε₂, smoothed by 0.1 eV, has 5 peaks, of which the lowest in energy and the most prominent are 3.8 at 2.4 eV, 7.2 at 3.2 eV, 6.0 at 4.9 eV and 4.6 at 6.4 eV.", "Light of 589 nm lies above the direct gap, so the index there is the real part of a complex one, which we haven't tested and which can change fast with the wavelength. The mean index doesn't rise from 656 nm to 486, where it is 2.70 and 2.58, so it has no Abbe number.", "Sunlight (AM1.5G) offers 18.5 mA/cm² above the band gap of 1.84 eV, of which a film 500 nm thick on a mirror, with no reflection at its front, absorbs 11.7 by direct transitions. With only the radiative loss of a perfect absorber with that gap, a film's efficiency would be 16.5%."]}, "run_times": {"this_property": ["HSE06 single point with band energies (12 atoms, 48 k-points, bands at 5 k-points): 34 s on 16 vCPUs (Intel Xeon).", "r²SCAN+rVV10 single point with independent-particle optics (12 atoms, 60 k-points, 151 bands, k·p interpolation between the k-points): 2.5 min on 4 vCPUs (Intel Xeon).", "r²SCAN+rVV10 single point with independent-particle optics (12 atoms, 60 k-points, 1 k-point for the optics, 30 empty bands): 54 s on 4 vCPUs (Intel Xeon).", "Together these used 23 vCPU-minutes."]}}